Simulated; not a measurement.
{"formula": "Rb2NaCmF6", "space_group": "I4/m", "property": "band gap", "method": {"name": "HSE06, without phonons or spin–orbit coupling, but for the values that name the coupling", "program": "dft", "known_error": "We have no test on such magnets, and in our tests on four magnetic dioxides of actinides HSE06 missed the measured gap by 0.3 eV on average."}, "notes": ["That is with the moments along c, and is only an estimate, since a magnet's band edges may be other states in the two methods.", "The remaining notes are on the crystal's structure and ground state.", "Nearly all the compounds of Cm from which the hull is built are copies of like elements' compounds, so a missing competing phase is likelier than usual.", "r²SCAN can choose the wrong magnetic order, or give one to a crystal that really has none."], "caution": "The crystal's structure or ground state is in some doubt; see the notes after the results.", "structure": {"cell": {"a": 6.299, "c": 9.123}, "sites": [["Rb", "4d", 0, 0.5, 0.25], ["Na", "2a", 0, 0, 0], ["Cm", "2b", 0, 0, 0.5], ["F", "4e", 0, 0, 0.2514], ["F", "8h", 0.2002, 0.3015, 0]], "relaxed_in": "r²SCAN", "starting_structure": "a guess, made by putting other elements into another crystal's structure, with its cell estimated from like compounds, by learned potentials and a fit to DFT's volumes"}, "values": {"band_gap_eV": 6.09, "gap_type": "direct", "valence_top_at": "Γ", "conduction_bottom_at": "Γ", "least_direct_gap_eV": 6.09, "band_gap_with_spin_orbit_eV": 5.31}, "ground_state": {"method": "r²SCAN", "program": "dft", "energy_above_hull_meV_per_atom": 40, "band_gap_eV": 4.41, "band_gap_with_spin_orbit_eV": 3.62, "magnetic_order": "ferromagnetic", "kind_of_order_is_decided_in_this_method": false}, "notes_on_the_results": {"notes": ["Both edges belong to the majority spin.", "The gap with spin–orbit coupling is HSE06's, less the 0.78 eV that the coupling takes from the gap in r²SCAN on this structure.", "The remaining notes are on the crystal's structure and ground state.", "The magnetic order is undecided, since the lowest states are too close to rank with confidence."]}, "run_times": {"this_property": ["HSE06 single point with band energies (10 atoms, 3×3×3 k-mesh, bands at 4 k-points, spin-polarised): 64 s on 16 vCPUs (Intel Xeon)."]}}